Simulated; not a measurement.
{"formula": "Sr11LaFe6Mo6O36", "space_group": "P1", "property": "orbital make-up of the electronic states", "method": {"name": "r²SCAN+U (U = 2.5 eV on Fe and 2.7 eV on Mo), with Löwdin's projections of the states", "program": "our DFT code", "known_error": "In our tests on eleven compounds of Cr to Ni, VASP's U, which acts on other orbitals than our DFT code's, gave the d states 1 to 9 points more of the valence edge, in one made the lowest empty state another band's, and moved the d states' centre up by up to 0.4 eV and the anion's p down by up to 0.6 in the five where those were compared, while another choice of orbitals often changes a share by 10 to 60% of itself."}, "notes": ["Our DFT code projects the states on free atoms' orbitals, made orthogonal by Löwdin's method, and our own script averages over energy, so counts and shares are approximate.", "A shell's centre is the mean energy of the middle 80% of its filled states, over all its element's atoms, and its marks are the means around their 10% and 90% points. Its count includes its share of the bonds, so a formally empty shell has one too.", "What a shell has below the lowest energy that is counted, as in the 2s bands of N, O and F, is left out, so its count can be short.", "Energies are from the valence-band top, and states are counted down to −12 eV. A shell may have gaps between its marks, so its centre is a mean and needn't be a level. Weight in a distant band can pull a mark far out, and the centre too.", "The U lowers the filled states of the shell that it acts on and raises the empty ones, so these figures depend on its size.", "The shares of the highest filled and the lowest empty state are means over any states that are degenerate with them. Those within 0.3 eV can differ, since a flatter band nearby can outweigh that state.", "The rest of the states lies in shells that aren't named, such as most elements' outer s, or in no orbital, as between the atoms. Most metals' empty p shells aren't projected on, so their neighbours' counts and shares take in part of that weight.", "The empty d shell of Sr is projected on for the shares, and not for the counts.", "The d shells of Sr and La are wide enough to take in part of the neighbours' states, so their weight in the filled states can be too high.", "The f shell of La is empty in the free atom, so its count is mixed in from other states, and its weight in the filled states depends much on the projection.", "The remaining notes are on the crystal's structure and ground state.", "The gap in r²SCAN+U may be too narrow, but a U on Mo or W can also open a gap in a crystal that is really a metal.", "r²SCAN+U can choose the wrong magnetic order, or give one to a crystal that really has none."], "caution": "The crystal's structure or ground state is in some doubt; see the notes after the results.", "values": {"filled_shells": {"La 5d": {"electrons_per_atom": 1.1, "centre_eV": -4.24, "lower_mark_eV": -6.6, "upper_mark_eV": -2.5}, "La 4f": {"electrons_per_atom": 0.2, "centre_eV": -3.32, "lower_mark_eV": -5.6, "upper_mark_eV": -2.0}, "Fe 3d": {"electrons_per_atom": 5.7, "centre_eV": -6.76, "lower_mark_eV": -8.1, "upper_mark_eV": -2.8}, "Mo 4d": {"electrons_per_atom": 3.6, "centre_eV": -5.12, "lower_mark_eV": -6.9, "upper_mark_eV": -0.7}, "O 2p": {"electrons_per_atom": 5.1, "centre_eV": -3.92, "lower_mark_eV": -6.4, "upper_mark_eV": -2.2}}, "shares_within_0.3_eV_of_the_valence_band_top_percent": {"Mo 4d": 48, "O 2p": 43, "Fe 3d": 4, "Sr 4d": 3, "the rest": 3}, "shares_within_0.3_eV_of_the_conduction_band_bottom_percent": {"Mo 4d": 42, "Fe 3d": 35, "O 2p": 18, "Sr 4d": 2, "the rest": 3}, "shares_of_the_highest_filled_state_percent": {"O 2p": 47, "Mo 4d": 46, "Sr 4d": 3, "Fe 3d": 1, "the rest": 3}, "shares_of_the_lowest_empty_state_percent": {"Mo 4d": 43, "Fe 3d": 36, "O 2p": 16, "Sr 4d": 2, "the rest": 3}, "other_spins_edge_below_the_valence_band_top_eV": 0.06, "other_spins_edge_above_the_conduction_band_bottom_eV": 0.54, "top_and_bottom_have_opposite_spins": false}, "structure": {"cell": {"a": 5.589, "b": 9.674, "c": 14.798, "alpha": 77.81, "beta": 79.17, "gamma": 73.78}, "sites": [["Sr", "1a", 0, 0, 0], ["Sr", "1a", -0.003, 0.2489, 0.7525], ["Sr", "1a", 0.3246, 0.7528, 0.5827], ["Sr", "1a", 0.3258, 1.0004, 0.3317], ["Sr", "1a", 0.3333, 0.4935, 0.8318], ["Sr", "1a", 0.3328, 0.2408, 0.0805], ["Sr", "1a", 0.6505, 0.7626, 0.9169], ["Sr", "1a", 0.6607, 0.4957, 0.1697], ["Sr", "1a", 0.6541, 0.2553, 0.413], ["Sr", "1a", 0.9947, 0.7538, 0.2502], ["Sr", "1a", 0.9985, 0.5021, 0.4972], ["La", "1a", 0.6576, 0.0032, 0.6748], ["Fe", "1a", 0.1585, 0.8819, 0.7927], ["Fe", "1a", 0.1616, 0.3778, 0.2929], ["Fe", "1a", 0.4901, 0.3736, 0.6277], ["Fe", "1a", 0.4952, 0.874, 0.121], ["Fe", "1a", 0.497, 0.1257, 0.8743], ["Fe", "1a", 0.8312, 0.8755, 0.4579], ["Mo", "1a", 0.1574, 0.6255, 0.0429], ["Mo", "1a", 0.1561, 0.1271, 0.5393], ["Mo", "1a", 0.497, 0.6273, 0.3752], ["Mo", "1a", 0.8259, 0.1237, 0.2106], ["Mo", "1a", 0.8273, 0.6282, 0.7067], ["Mo", "1a", 0.8278, 0.3741, 0.9571], ["O", "1a", 0.0068, 0.2254, 0.2589], ["O", "1a", 0.0191, 0.7189, 0.758], ["O", "1a", 0.1504, 0.9862, 0.1702], ["O", "1a", 0.1503, 0.4944, 0.6575], ["O", "1a", 0.1783, 0.2657, 0.4216], ["O", "1a", 0.1771, 0.7577, 0.9262], ["O", "1a", 0.1231, 0.9867, 0.6605], ["O", "1a", 0.1388, 0.4894, 0.1566], ["O", "1a", 0.1835, 0.7649, 0.4234], ["O", "1a", 0.1773, 0.2687, 0.9186], ["O", "1a", 0.2979, 0.5283, 0.3232], ["O", "1a", 0.3056, 0.0235, 0.8206], ["O", "1a", 0.3636, 0.7186, 0.0944], ["O", "1a", 0.3776, 0.2174, 0.5926], ["O", "1a", 0.4543, 0.9944, 0.4988], ["O", "1a", 0.4714, 0.4852, 0.9949], ["O", "1a", 0.5176, 0.7586, 0.2606], ["O", "1a", 0.4727, 0.9875, -0.0018], ["O", "1a", 0.4859, 0.4907, 0.4896], ["O", "1a", 0.5265, 0.261, 0.7508], ["O", "1a", 0.5018, 0.2611, 0.2516], ["O", "1a", 0.511, 0.767, 0.7514], ["O", "1a", 0.6433, 0.0234, 0.1623], ["O", "1a", 0.6444, 0.5328, 0.654], ["O", "1a", 0.6919, 0.7259, 0.4288], ["O", "1a", 0.6975, 0.2246, 0.9265], ["O", "1a", 0.8107, 0.9841, 0.8263], ["O", "1a", 0.8107, 0.4893, 0.3273], ["O", "1a", 0.8355, 0.7778, 0.5916], ["O", "1a", 0.7999, 0.9898, 0.3313], ["O", "1a", 0.8047, 0.4877, 0.8238], ["O", "1a", 0.8524, 0.2576, 0.0896], ["O", "1a", 0.8518, 0.7636, 0.0908], ["O", "1a", 0.8647, 0.2637, 0.5869], ["O", "1a", 0.944, 0.0354, 0.4924], ["O", "1a", 0.9525, 0.5295, -0.0092]], "relaxed_in": "r²SCAN+U (U = 2.5 eV on Fe and 2.7 eV on Mo)", "starting_structure": "a calculated one from the Materials Project"}, "ground_state": {"method": "r²SCAN+U", "program": "our DFT code", "energy_above_hull_meV_per_atom": 5, "magnetic_order": "ferrimagnetic"}, "notes_on_the_results": {"notes": ["The remaining notes are on the crystal's structure and ground state.", "The electrons with a U may settle in several states, and this is the lowest that a search found in this cell."]}, "run_times": {"this_property": ["Our DFT code, r²SCAN+U single point with density of states, 2 runs (60 atoms, 72 k-points, 264-point k-mesh for the density of states, spin-polarised): 33 to 46 min each on 16 vCPUs (AMD EPYC).", "Of these, the runs added for the analysis of the shells (methods run: r²SCAN+U) used 8.8 vCPU-hours.", "Of these, the runs added for the analysis of the band edges (methods run: r²SCAN+U) used 12 vCPU-hours.", "A calculation may also rest on runs that weren't added for it."]}}